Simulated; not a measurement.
{"defect": "a vacancy of O", "place": "5.8 Å into the amorphous SiO₂ from interface 2, β-Ga₂O₃(-201) over amorphous SiO₂", "stack": "amorphous SiO₂ on β-Ga₂O₃(-201)", "series": ["the O vacancy in a stack of amorphous SiO₂ on β-Ga₂O₃(-201), by its depth at interface 2, β-Ga₂O₃(-201) over amorphous SiO₂"], "model": "The clean cell has 249 atoms and is 10.6 × 10.6 Å in the plane. It repeats 14 Å of β-Ga₂O₃ and 13 Å of amorphous SiO₂, with no vacuum. The periodic stack has 14 Å of β-Ga₂O₃(-201), at its own lattice, and 13 Å of amorphous SiO₂, with two abrupt interfaces and no hydrogen. The glass was melted and quenched between the crystal's faces, with springs to keep the crystal whole, on the learned potential NEP89, and then annealed on the learned potential PET-MAD, while a restraint kept the layers from polarising along the normal. This one was chosen from 8 that r²SCAN relaxed, by their energies, gaps, built-in fields and odd coordinations. r²SCAN aged it by keeping whichever of 210 local disturbances lowered it, and relaxed its atoms and its period. In r²SCAN its highest filled orbital is a tail state, mostly on one O atom. It is one model of many possible local structures. In HSE06 the clean stack has filled states on O up to 0.4 eV over the crystal's valence edge, which can take a hole from a defect.", "method": "Plane-wave PAW DFT in our DFT code, with waves that fade out about a cutoff of 510 eV and end at 561, the one k-point (¼, ¼, ¼) and 0.01 eV of Gaussian smearing. The meta-GGA r²SCAN and the screened hybrid HSE06 each relaxed all the atoms, at a fixed lattice. The learned potential PET-MAD, which knows no charge, relaxed 48 starts near this site and proposed 12 forms. Rough neutral single points, and then the relaxed states' orbitals, suggested which charges could be stable with the Fermi level between about -0.5 and 5.8 eV on HSE06's scale below. No charge past ±4 was tried, nor past ±2 in a cell that differs from the clean one only by an O atom or an added H. r²SCAN relaxed the likeliest forms, and some that were built by rule, with the charge +2, +1 or 0. In each charge that it held, it also relaxed any new form among the lowest two that another learned potential found from those forms and 32 or more distortions. That search had two rounds, whose starts and forms are counted together, repeats included. The second had more and other distortions, and handed up to twice as many forms to r²SCAN. HSE06 relaxed the lowest of them and further starts, with the charge +2, +1 or 0. Each charge's lowest state was then solved again, in every functional, with a free spin and a search for lower electronic states. A charge counts only if it stays at the defect. Its periodic images are removed by this study's own solution of Komsa and Pasquarello's model, with a Gaussian charge and a fitted dipole between layers of calculated permittivity, lined up at the far atoms. As a check, HSE06 relaxed each state again in a cell of twice the area, without that search. A layer's band edges are calculated apart, in the same functional on a k-mesh, and lined up by the potential at its inner atoms. They are the bulk material's, and lack a thin layer's confinement, though a monolayer's are those of the lone sheet. A crystal's have r²SCAN's shift from spin–orbit coupling, which nothing else has, and a glass's lie in the tails of its bands. No energy has vibrations or temperature.", "known_errors": "Against 10 measured levels of dangling bonds at Si and SiC under SiO₂, HSE06 was 0.58 eV off on average (28% of the gap). That failed our check, as it did no better between like cases than predicting no change. On Si its +1/0 levels were on average 0.31 eV too low (28%), and its 0/−1 levels 0.13 eV too high (12%). On SiC those of a C adatom over a second-layer C, which may not be the measured centre, were 2.01 eV too high (62%). Against 46 measured levels of main-group defects in bulk crystals, placed in the middle of such stacks' channels, HSE06 gave a value for 43, and was 0.13 eV off on average (7% of the gap). That missed our marks, but beat predicting no change between like cases. Against 24 measured levels of transition metals placed likewise, HSE06 was 0.18 eV off on average (13% of the gap). That passed our check. Against 9 measured levels in insulators, which are less surely assigned, HSE06 gave a value for 7, and was 0.54 eV off on average (8% of the insulator's calculated gap), mostly too low. That missed our marks, but beat predicting no change between like cases. Against 36 measured valence offsets at insulators, HSE06 was 0.73 eV off on average (36% of their size), mostly too low. That missed our marks, but beat predicting no change between like cases. HSE06's isotropic hyperfine couplings were a median of 22% from 9 measured ones. That missed our marks, but beat predicting no change between like cases. This stack's HSE06 barrier for holes from β-Ga₂O₃ into amorphous SiO₂, as a mean over its interfaces, is 0.39 eV (39%) under the median of 3 laboratories' measurements, which span 0.8 eV. A 4×4 k-mesh moved r²SCAN's formation energies of seven defects by up to 0.03 eV (about 1%) in a stack on Si that is 12 Å wide, and a Si vacancy's by 0.18 eV (about 5%) in one of 11 Å. The search for forms had one round unless the method says two, and it can miss a lower one, above all in a glass. After one round, a harder search put some charge over 0.1 eV lower in r²SCAN in 18 of 70 random defects, by 0.55 eV on average (19% of those formation energies) and up to 1.3. After two, a third round did so in 8 of 50 others, by 0.47 eV on average (23% of those formation energies) and up to 1.0. A state with fewer than two unpaired electrons had our DFT code's light search for lower electronic states, and its standard one lowered none of 180 such states. In 139 defects, VASP's r²SCAN levels on the same structures differed by 0.02 eV on average (0.8% of the first layer's HSE06 gap).", "notes": ["In HSE06's charge +2 and +1 the atoms that have moved or rebonded reach nearly or right across the cell, so that form may need its own periodic images. ", "The defect may have further levels in its own layer's wider gap, since a charge whose orbital lies in the bands of β-Ga₂O₃ can't be kept on it here."], "conventions": "Edges, levels and orbitals count from each functional's own valence edge of β-Ga₂O₃, where that layer comes nearest to the defect. A formation energy has the Fermi level there, and exchanges atoms with O₂ molecules. Atoms keep their numbers in the clean stack. The near atoms' places count from the defect's centre, with z across the layers. Each is at its periodic image nearest that, so a bond may cross the cell's edge. An IAO charge is an atom's charge in our DFT code's intrinsic atomic orbitals. A distortion includes any shift of whole layers against each other, which so small a cell can exaggerate.", "the_site_in_the_clean_stack_in_HSE06": {"atoms": [{"atom": "O212", "bonds_angstrom": ["Si 1.615", "Si 1.617"], "bond_angles_degrees": [148.1], "iao_charge": -0.9}], "distances_between_its_neighbours_angstrom": [3.11]}, "band_edges_eV": {"HSE06": {"β-Ga₂O₃": {"valence": 0.0, "conduction": 4.19}, "amorphous SiO₂": {"valence": -0.54, "conduction": 6.94}}, "TASK": {"β-Ga₂O₃": {"valence": 0.0, "conduction": 4.22}, "amorphous SiO₂": {"valence": -0.61, "conduction": 7.89}}, "r²SCAN": {"β-Ga₂O₃": {"valence": 0.0, "conduction": 3.02}, "amorphous SiO₂": {"valence": -0.53, "conduction": 5.84}}, "G₀W₀ from HSE06, in the bulk crystal, on HSE06's scale, with no like correction to the defect's levels": {"known_error": "G₀W₀'s edges aren't shown to be better than the hybrids'. It has no vertex terms or vibrations, its gap of Si is 1.41 eV, or 26% over the 1.12 measured at room temperature, and a start from r²SCAN made seven crystals' gaps 6 to 15% narrower.", "β-Ga₂O₃": {"valence": -1.09, "conduction": 4.38}}}, "lowest held charges as the Fermi level rises through the gap of β-Ga₂O₃": {"HSE06": ["+2", "0"], "TASK": ["+2", "0"], "r²SCAN": ["+2", "0"]}, "charge_transition_levels": [{"charges": "+2/+1", "eV": {"HSE06": 3.54, "TASK": 2.52}, "against β-Ga₂O₃": {"in the gap": ["HSE06", "HISS", "TASK", "r²SCAN"]}, "in_HSE06": {"both_charges_can_be_the_lowest": false, "mass_weighted_distortion_angstrom_root_u": 8.6, "note": "The two charges differ in their bonds, so the distortion and any relaxation energy include that rebonding, which may have a barrier.", "from the edges of β-Ga₂O₃, eV": {"over_valence": 3.54, "under_conduction": 0.65}, "from the edges of amorphous SiO₂, eV": {"over_valence": 4.07, "under_conduction": 3.4}}}, {"charges": "+2/0", "eV": {"HSE06": 2.67, "TASK": 1.4, "r²SCAN": 1.8}, "against β-Ga₂O₃": {"in the gap": ["HSE06", "HISS", "TASK", "r²SCAN"]}, "in_HSE06": {"both_charges_can_be_the_lowest": true, "mass_weighted_distortion_angstrom_root_u": 36.1, "note": "The two charges differ in their bonds, so the distortion and any relaxation energy include that rebonding, which may have a barrier.", "from the edges of β-Ga₂O₃, eV": {"over_valence": 2.67, "under_conduction": 1.52}, "from the edges of amorphous SiO₂, eV": {"over_valence": 3.21, "under_conduction": 4.26}}}, {"charges": "+1/0", "eV": {"HSE06": 1.8, "TASK": 0.29, "r²SCAN": 1.01}, "against β-Ga₂O₃": {"in the gap": ["HSE06", "HISS", "TASK", "r²SCAN"]}, "in_HSE06": {"both_charges_can_be_the_lowest": false, "mass_weighted_distortion_angstrom_root_u": 33.7, "note": "The two charges differ in their bonds, so the distortion and any relaxation energy include that rebonding, which may have a barrier.", "from the edges of β-Ga₂O₃, eV": {"over_valence": 1.8, "under_conduction": 2.39}, "from the edges of amorphous SiO₂, eV": {"over_valence": 2.34, "under_conduction": 5.13}}}], "U = E(q+1) + E(q−1) − 2E(q), in eV, by q": {"+1": {"HSE06": -1.73, "TASK": -2.23}}, "charge_states": [{"charge": "+2", "in_HSE06": {"net_spin_moment_mu_B": 0, "atoms": [{"atom": "Si154", "bonds_angstrom": {"O231": 1.557, "O226": 1.566, "O209": 1.635, "O195": 1.783}, "bond_angles_degrees": [87.3, 109.9, 112.7, 113.6, 115.0, 115.1], "iao_charge": 1.85, "iao_charge_in_the_clean_stack": 1.84}, {"atom": "Si167", "bonds_angstrom": {"O204": 1.591, "O210": 1.608, "O239": 1.612, "O202": 1.795}, "bond_angles_degrees": [87.8, 98.7, 103.6, 108.4, 127.6, 134.1], "iao_charge": 1.82, "iao_charge_in_the_clean_stack": 1.84}, {"atom": "Ga15", "bonds_angstrom": {"O106": 1.87, "O101": 1.886, "O150": 1.989, "O126": 2.021, "O117": 2.062}, "iao_charge": 1.13, "iao_charge_in_the_clean_stack": 1.12}, {"atom": "O130", "bonds_angstrom": {"Si173": 1.632, "Ga9": 1.986}, "bond_angles_degrees": [124.1], "iao_charge": -0.82, "iao_charge_in_the_clean_stack": -0.8}, {"atom": "Ga59", "bonds_angstrom": {"O149": 1.785, "O137": 1.804, "O141": 1.82, "O104": 2.066}, "bond_angles_degrees": [83.7, 86.7, 113.3, 114.2, 123.9, 128.1], "iao_charge": 1.15, "iao_charge_in_the_clean_stack": 1.16}, {"atom": "O220", "bonds_angstrom": {"Si174": 1.607, "Si182": 1.617}, "bond_angles_degrees": [140.9], "iao_charge": -0.92, "iao_charge_in_the_clean_stack": -0.84}], "distances_across_the_defect_angstrom": {"Si154–Si167": 5.41}, "new_bonds_angstrom": {"Ga59–O104": 2.07, "Si154–O195": 1.78, "Si167–O202": 1.8}, "broken_bonds_angstrom": {"Ga15–O130": 2.67, "Ga59–O220": 3.74}, "largest_move_of_a_host_atom_angstrom": {"within 5 Å": 2.1, "beyond": 1.47}, "included_correction_for_periodic_images_eV": 0.32, "near_atoms_angstrom": {"O190": [-0.37, -0.9, -2.41], "O239": [-1.74, -1.64, 1.25], "O204": [-2.86, 0.23, -0.01], "O209": [1.99, 1.63, -1.61], "Si167": [-2.84, -1.36, 0.1], "O231": [3.29, -0.2, -0.17], "Si154": [3.08, 1.32, -0.43], "O233": [2.16, -1.64, -2.1], "Si166": [-1.89, -1.11, -2.9], "Si169": [0.99, -1.43, -3.19], "Si170": [3.2, -1.66, -0.89], "O211": [0.73, 3.6, 0.72], "O226": [2.94, 2.19, 0.86], "O202": [-2.94, -1.76, -1.64], "O219": [-2.67, 0.23, -3.1], "Si163": [-1.93, -2.31, 2.78], "Si183": [2.32, 3.71, 0.81], "O210": [-4.09, -2.34, 0.34], "O195": [4.32, 2.01, -1.51], "Si174": [-1.11, 3.31, -4.74], "Si173": [-3.2, -0.88, 5.14], "O220": [-2.26, 4.43, -4.87], "O130": [-3.21, -0.62, 6.75], "O150": [4.24, 0.26, 6.67], "Si182": [-3.8, 4.6, -5.31], "Ga9": [-2.34, -1.81, 8.07], "O126": [4.84, -2.48, 7.03], "O137": [-1.32, 3.55, -8.59], "O149": [-2.18, -4.09, -8.23], "Ga15": [5.1, -0.8, 8.12], "O101": [3.58, -1.41, 9.06], "Ga59": [-2.54, 4.88, -8.57], "O117": [-4.2, -2.1, 9.07], "O106": [-4.74, 0.65, 9.02], "O141": [-4.24, 4.3, -8.29], "O104": [-3.68, -4.86, -10.27]}}, "higher_forms_without_the_electronic_search": {"r²SCAN": [{"eV_higher": 0.33, "net_spin_moment_mu_B": 0, "new_bonds_angstrom": {"Si154–O195": 1.78, "Si167–O191": 1.79}}]}}, {"charge": "+1", "formation_energy_eV": {"HSE06": 4.09, "r²SCAN": 5.03}, "in_HSE06": {"net_spin_moment_mu_B": 1, "atoms": [{"atom": "Si154", "bonds_angstrom": {"O231": 1.606, "O226": 1.62, "O209": 1.642}, "bond_angles_degrees": [105.2, 105.6, 106.3], "iao_charge": 1.39, "iao_charge_in_the_clean_stack": 1.84}, {"atom": "Si167", "bonds_angstrom": {"O204": 1.585, "O210": 1.612, "O239": 1.618, "O202": 1.785}, "bond_angles_degrees": [87.5, 99.5, 103.1, 107.4, 128.7, 134.3], "iao_charge": 1.82, "iao_charge_in_the_clean_stack": 1.84}, {"atom": "Ga15", "bonds_angstrom": {"O106": 1.871, "O101": 1.887, "O150": 1.989, "O126": 2.018, "O117": 2.071}, "iao_charge": 1.13, "iao_charge_in_the_clean_stack": 1.12}, {"atom": "O130", "bonds_angstrom": {"Si173": 1.641, "Ga9": 1.997, "Ga14": 2.289}, "bond_angles_degrees": [93.2, 124.4, 135.8], "iao_charge": -0.82, "iao_charge_in_the_clean_stack": -0.8}, {"atom": "Ga59", "bonds_angstrom": {"O149": 1.779, "O137": 1.808, "O141": 1.813, "O104": 2.104}, "bond_angles_degrees": [82.6, 85.5, 112.7, 114.0, 121.9, 130.9], "iao_charge": 1.15, "iao_charge_in_the_clean_stack": 1.16}, {"atom": "O220", "bonds_angstrom": {"Si174": 1.611, "Si182": 1.615}, "bond_angles_degrees": [142.8], "iao_charge": -0.91, "iao_charge_in_the_clean_stack": -0.84}], "distances_across_the_defect_angstrom": {"Si154–Si167": 5.24}, "new_bonds_angstrom": {"Ga59–O104": 2.1, "Si167–O202": 1.79}, "broken_bonds_angstrom": {"Ga15–O130": 2.68, "Ga59–O220": 3.66}, "largest_move_of_a_host_atom_angstrom": {"within 5 Å": 2.09, "beyond": 1.39}, "hirshfeld_spins": {"Si154": 0.7}, "hyperfine_couplings_MHz": [{"atom": "Si154", "isotope": "Si-29", "isotropic": -1142.9, "principal_values": [-1266.1, -1081.4, -1081.2]}, {"atom": "O209", "isotope": "O-17", "isotropic": -89.3, "principal_values": [-103.4, -82.7, -81.7]}, {"atom": "O231", "isotope": "O-17", "isotropic": -51.3, "principal_values": [-75.6, -39.7, -38.6]}, {"atom": "O226", "isotope": "O-17", "isotropic": -48.2, "principal_values": [-72.0, -36.6, -35.8]}], "localised_orbitals": [{"eV": 1.81, "spin": "up", "filling": 1.0, "share_on_the_near_atoms": 0.96, "largest_shares": {"Si154": 0.64, "O226": 0.1, "O231": 0.1}}, {"eV": 5.25, "spin": "down", "filling": 0.0, "share_on_the_near_atoms": 0.88, "largest_shares": {"Si154": 0.56}}], "included_correction_for_periodic_images_eV": 0.01, "near_atoms_angstrom": {"Si154": [1.89, 0.95, -0.09], "O190": [-0.33, -1.0, -2.43], "O239": [-1.72, -1.65, 1.25], "O204": [-2.83, 0.24, 0.02], "O209": [1.85, 1.65, -1.57], "O231": [2.92, -0.28, -0.21], "Si167": [-2.82, -1.35, 0.1], "O226": [2.6, 2.01, 0.9], "O233": [2.2, -1.81, -2.22], "Si166": [-1.87, -1.16, -2.91], "Si170": [3.14, -1.68, -0.92], "Si169": [1.01, -1.53, -3.26], "O202": [-2.94, -1.72, -1.65], "O211": [0.7, 3.74, 0.72], "O219": [-2.57, 0.22, -3.16], "Si163": [-1.92, -2.29, 2.77], "Si183": [2.3, 3.59, 0.82], "O210": [-4.06, -2.35, 0.33], "Si174": [-1.1, 3.29, -4.76], "Si173": [-3.22, -0.85, 5.11], "O220": [-2.24, 4.42, -4.91], "O130": [-3.21, -0.59, 6.73], "O150": [4.24, 0.27, 6.66], "Si182": [-3.79, 4.63, -5.3], "Ga9": [-2.34, -1.8, 8.06], "Ga14": [-3.05, 1.24, 8.09], "O126": [4.84, -2.48, 7.03], "O137": [-1.32, 3.57, -8.59], "O149": [-2.16, -4.06, -8.26], "Ga15": [5.09, -0.79, 8.1], "O101": [3.58, -1.4, 9.06], "Ga59": [-2.54, 4.91, -8.53], "O117": [-4.2, -2.09, 9.07], "O106": [-4.75, 0.66, 9.01], "O141": [-4.24, 4.3, -8.31], "O104": [-3.68, -4.84, -10.28]}}, "higher_forms_without_the_electronic_search": {"HSE06": [{"eV_higher": 0.04, "net_spin_moment_mu_B": 1, "new_bonds_angstrom": {"Si154–O195": 1.78}}], "r²SCAN": [{"eV_higher": 0.07, "net_spin_moment_mu_B": 1, "new_bonds_angstrom": {"Si154–O195": 1.78}}, {"eV_higher": 0.13, "net_spin_moment_mu_B": 1, "new_bonds_angstrom": {"Si167–O191": 1.79}}, {"eV_higher": 0.69, "net_spin_moment_mu_B": 1}, {"eV_higher": 0.86, "net_spin_moment_mu_B": 1, "new_bonds_angstrom": {"Ga56–O245": 2.12, "Ga59–O104": 2.1, "Si167–O191": 1.79}, "broken_bonds_angstrom": {"Ga56–O102": 2.63, "Ga59–O220": 3.78}}]}}, {"charge": "0", "formation_energy_eV": {"HSE06": 5.89, "r²SCAN": 6.04}, "in_HSE06": {"net_spin_moment_mu_B": 0, "atoms": [{"atom": "Si154", "bonds_angstrom": {"O231": 1.622, "O226": 1.634, "O209": 1.651, "Si167": 2.54}, "bond_angles_degrees": [101.6, 102.0, 106.5, 107.1, 114.8, 123.3], "iao_charge": 1.4, "iao_charge_in_the_clean_stack": 1.84}, {"atom": "Si167", "bonds_angstrom": {"O204": 1.611, "O239": 1.632, "O210": 1.688, "Si154": 2.54}, "bond_angles_degrees": [100.5, 101.0, 104.1, 105.9, 107.3, 135.2], "iao_charge": 1.39, "iao_charge_in_the_clean_stack": 1.84}], "distances_across_the_defect_angstrom": {"Si154–Si167": 2.54}, "new_bonds_angstrom": {"Si154–Si167": 2.54}, "largest_move_of_a_host_atom_angstrom": {"within 5 Å": 0.44, "beyond": 0.19}, "localised_orbitals": [{"eV": 0.15, "spin": "both", "filling": 1.0, "share_on_the_near_atoms": 0.7, "largest_shares": {"Si154": 0.19, "Si167": 0.19, "O239": 0.08, "O226": 0.07}}, {"eV": 6.94, "spin": "both", "filling": 0.0, "share_on_the_near_atoms": 0.44, "largest_shares": {"Si167": 0.16, "Si154": 0.1, "Si161": 0.07, "O210": 0.06}}], "included_correction_for_periodic_images_eV": 0.0, "near_atoms_angstrom": {"Si154": [1.17, 0.61, -0.11], "Si167": [-1.14, 0.03, 0.76], "O231": [2.25, -0.6, -0.03], "O239": [-0.81, -0.28, 2.32], "O204": [-1.85, 1.48, 0.73], "O209": [1.46, 1.22, -1.62], "O210": [-2.32, -1.11, 0.35], "O226": [1.74, 1.81, 0.85], "O190": [-0.59, -1.31, -2.36], "Si170": [3.01, -1.69, -0.94], "O233": [2.03, -1.97, -2.21], "Si169": [0.8, -1.65, -3.22], "Si163": [-1.32, -1.48, 3.26], "Si166": [-2.15, -1.34, -2.91], "Si183": [1.77, 3.44, 0.78], "O211": [0.22, 3.84, 0.95], "O219": [0.18, -3.03]}}, "change of HSE06's formation energy in a cell of twice the area, eV": 0.0, "higher_forms_without_the_electronic_search": {"r²SCAN": [{"eV_higher": 2.75, "net_spin_moment_mu_B": 0, "new_bonds_angstrom": {"Si167–O191": 1.82}}, {"eV_higher": 2.81, "net_spin_moment_mu_B": 0, "new_bonds_angstrom": {"Ga59–O104": 2.19, "Si167–O202": 1.79}, "broken_bonds_angstrom": {"Ga15–O130": 2.63, "Ga59–O220": 3.56}}]}}], "to_add_to_HSE06's_formation_energies_eV": {"with O from amorphous SiO₂ that is in equilibrium with the element Si": -4.29}, "agreement_of_the_functionals": {"formation_energies_of_one_sign": "2 of 3"}, "run_times": ["r²SCAN relaxation in our DFT code, 17 runs (248 to 249 atoms): 51 to 829 s each on 16 vCPUs (AMD EPYC, Intel Xeon, Intel Xeon 6975P-C).", "search of the defect's forms with the learned potential PET-MAD, 2 runs (248 atoms): 254 to 281 s each on 16 vCPUs (AMD EPYC).", "r²SCAN single point with a search for lower states in our DFT code, 4 runs (248 to 249 atoms): 101 to 214 s each on 16 vCPUs (AMD EPYC, Intel Xeon 6975P-C).", "r²SCAN rough single points on the proposed forms in our DFT code, 4 runs (248 atoms): 93 to 163 s each on 16 vCPUs (AMD EPYC 9755, Intel Xeon, Intel Xeon 6975P-C).", "relaxations with a learned potential, and not DFT, 6 runs (248 atoms): 8 to 14 s each on one shared H100.", "r²SCAN single point with a search for lower states in our DFT code, 2 runs (248 atoms): 12 to 14 s each on one H100.", "HSE06 relaxation in our DFT code (249 atoms): 293 s on 16 vCPUs (AMD EPYC).", "HSE06 single point with a search for lower states in our DFT code (249 atoms): 37 s on one H200.", "HSE06 relaxation in our DFT code, 7 runs (248 to 497 atoms): 14 to 110 s each on one H100.", "HSE06 single point with a search for lower states in our DFT code, 4 runs (248 atoms): 35 to 415 s each on one H100.", "HISS single point with a search for lower states in our DFT code, 4 runs (248 to 249 atoms): 49 to 61 s each on one H100.", "TASK single point with a search for lower states in our DFT code, 3 runs (248 atoms): 12 to 14 s each on one H100.", "TASK single point with a search for lower states in our DFT code (249 atoms): 143 s on 16 vCPUs (AMD EPYC).", "r²SCAN relaxation in our DFT code (249 atoms): 15 s on one H100.", "HSE06 relaxation in our DFT code (498 atoms): 26 s on one H200."]}